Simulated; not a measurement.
{"formula": "La6RuRh2Pd", "space_group": "R3", "property": "optical response and colour of a metal", "method": {"name": "r²SCAN", "program": "dft", "known_error": "In our tests on 21 metals, its reflectance near 633 nm missed the measured one by 4 percentage points in the median, but by 19 to 28 in copper, TiN and AuAl₂, and in an earlier test by 38 in VN."}, "notes": ["The spectrum is that of independent particles, without local fields or spin–orbit coupling. The free electrons' damping isn't calculated, but taken as 0.1 eV. The transitions between bands are smeared by 0.1 eV, and their lifetimes, which would smooth peaks and dips, are left out.", "A reflectance is a flat surface's at normal incidence, and the colour is that of its mirror reflection in daylight. They and ε are means over polarisations. The film is free-standing and has that mean ε, and the sunlight is AM1.5G. The sphere is far smaller than the wavelength, and a value for a range is a mean over photon energy. The dip is the lowest clear local minimum from 390 to 750 nm, and its place is only rough.", "r²SCAN misplaces the f levels of La, so the transitions from or to them are unreliable.", "The lowest plasmon is taken as the first energy at which ε₁ rises through zero with an ε₂ under 2, or under 5 if that zero is sharp. The strongest peak of energy loss can lie far higher. Over 8 eV ε₁ often grazes zero, so the plasmon can be many eV wide, and another zero could have counted. Its energy hasn't been tested against measurement."], "structure": {"cell": {"a": 7.194, "c": 19.91}, "sites": [["La", "9b", 0.0024, 0.3465, 0], ["La", "9b", -0.0002, 0.6575, 0.8285], ["Ru", "3a", 0, 0, 0.4186], ["Rh", "3a", 0, 0, 0.0745], ["Rh", "3a", 0, 0, 0.5789], ["Pd", "3a", 0, 0, 0.9182]], "relaxed_in": "r²SCAN", "starting_structure": "a calculated one from the Alexandria database"}, "values": {"unscreened_plasma_energy_of_free_electrons_eV": 2.36, "least_unscreened_plasma_energy_over_polarisations_eV": 2.2, "polarisation_of_plasmon_and_onset": "along c", "lowest_plasmon_eV": 9.99, "interband_onset_eV": null, "reflectance_percent": {"450 nm": 49, "550 nm": 50, "633 nm": 51, "650 nm": 51}, "permittivity_at_633_nm": {"ε1": 2.4, "ε2": 19}, "dip_in_reflectance": {"wavelength_nm": 470, "reflectance_percent": 49}, "interband_ε2": {"0.5 eV": 46, "0.75 eV": 33, "1 eV": 31, "1.25 eV": 29, "1.5 eV": 25, "2 eV": 19, "3 eV": 16, "5 eV": 6.3}, "colour_CIELAB": {"L*": 76, "a*": 1, "b*": 1, "C*": 1}, "sunlight_absorbed_by_an_opaque_piece_percent": 46, "daylight_through_a_10_nm_film_percent": 25, "width_of_hyperbolic_range_eV": 0.0, "absorption_of_a_small_sphere_in_water_um2_per_um3": {"400 to 700 nm": 14, "700 to 1350 nm": 5.3}, "mean_interband_ε2_from_800_to_2500_nm": 31}, "ground_state": {"method": "r²SCAN", "program": "dft", "energy_above_hull_meV_per_atom": 43, "magnetic_order": "none"}, "notes_on_the_results": {"notes": ["The free electrons' plasma energy is 2.36 eV (2.2 across c and 2.7 along c). The plasmon is given for light polarised along c, where the crystal conducts best. That polarisation's ε₁ first rises through zero at 0.63 eV, but with an ε₂ of 30 that is too damped to count as a plasmon. The lowest zero that is sharp, or has little loss, is the plasmon at 9.99 eV.", "For light polarised along c, the ε₂ of the transitions between bands is already over 1 at 0.3 eV, the lowest energy that is looked at, so no onset is given. A clear window, in which it stays under 1 just above the plasmon, is looked for only where the plasmon lies under 5 eV.", "At 633 nm, depending on the polarisation, it reflects 48% across c and 56% along c, a contrast of 7 points by the unrounded values.", "The absorption of a small sphere of it in water has no strong, clear peak between 0.5 and 5 eV, but rises to 85 μm² per μm³ by 5 eV. The sphere's plasmon needs ε₁ near −3.5 and a small ε₂.", "From 2.08 eV to 3.09 eV, ε₁ is negative for one polarisation and positive for another. But to count as hyperbolic it has to be larger in size than ε₂ in both, and no such range is 0.05 eV wide. Within that stretch it comes nearest at 2.76 eV, where ε is 3.5 + 16i across c and −3.9 + 17i along c."]}, "run_times": {"this_property": ["r²SCAN single point with independent-particle optics (10 atoms, 6×6×6 k-mesh, 241 bands, k·p interpolation between the k-points): 6.5 min on 4 vCPUs (AMD EPYC)."]}}